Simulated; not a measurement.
{"formula": "GaAl2N3", "space_group": "Cc", "property": "self-trapping of a carrier as a small polaron", "of": {"carrier": "hole"}, "method": {"name": "r²SCAN supercell at one k-point, searched from several distortions in PBEsol, with the carrier's self-interaction avoided by taking its energy from an orbital of the distorted, neutral cell and its forces from a run with a twentieth of it, and corrected for the cell's size", "program": "VASP 6.6.1, with our DFT code for the permittivities, and pydefect 0.10.1 for the correction", "known_error": "In 34 cases in oxides and halides, of which only three were free holes, it agreed with measurement on whether a carrier traps itself."}, "notes": ["A starting distortion around a single atom was calculated for N, and for no other element.", "Only a few of the crystal's bonds and sites were distorted, so a trap elsewhere isn't ruled out.", "The remaining notes are on the crystal's structure and ground state.", "The gap in r²SCAN is typically 20 to 30% too narrow, by our tests."], "values": {"trapping_energy_eV": 0.0}, "structure": {"cell": {"a": 5.403, "b": 9.359, "c": 5.404, "beta": 109.48}, "sites": [["Ga", "4a", 0, 0.0844, 0], ["Al", "4a", 0, 0.2512, 0.4998], ["Al", "4a", 0.4993, 0.0831, 0.4998], ["N", "4a", 0.3692, 0.4123, 0.118], ["N", "4a", 0.3716, 0.245, 0.6281], ["N", "4a", 0.3837, 0.083, 0.1286]], "relaxed_in": "r²SCAN", "starting_structure": "a calculated one from the Alexandria database"}, "ground_state": {"method": "r²SCAN", "program": "our DFT code", "energy_above_hull_meV_per_atom": 18, "magnetic_order": "none"}, "notes_on_the_results": {"notes": ["The supercell has 96 atoms, and its images lie 10.8 Å apart. In that cell, at one mean-value k-point, away from Γ, VASP relaxed three starting distortions with PBEsol, and then with r²SCAN the lowest that stayed localised and the likeliest that didn't. In r²SCAN, at that k-point, the undistorted cell's highest filled orbital is 87% on N and 10% on Ga, counting only what lies within spheres about the atoms.", "No self-trapped hole was found. Held on a single N (one with 3 Al and 1 Ga neighbours), it costs 0.13 eV more than a free hole at the valence-band top, and is on the verge of spreading out. So the trapping energy is given as 0. A large polaron, wider than the cell, isn't ruled out.", "The remaining notes are on the crystal's structure and ground state.", "Another structure of this formula, one from the Materials Project in space group Cm, lies 12 meV per atom below the crystal."]}, "run_times": {"this_property": ["Our DFT code, r²SCAN single point (12 atoms, 80 k-points): 8 s on 4 vCPUs (AMD EPYC).", "Our DFT code, r²SCAN DFPT Γ-point phonons, permittivity and Born charges with their ground state (12 atoms, 80 k-points, further k-points of its own for the field's response): 26 s on 16 vCPUs (AMD EPYC).", "pydefect, finite-size charge corrections, 5 runs: 2 to 4 s each on 4 vCPUs (AMD EPYC), summing to 17 s."]}}